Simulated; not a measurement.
{"formula": "Cs3K2NpO6", "space_group": "C2/m", "property": "Bader charges", "method": {"name": "r²SCAN, with Bader's analysis of the density", "program": "our DFT code", "known_error": "In our tests on over 100 crystals, our DFT code's and VASP's mean charges of an element differed by 0.01 e in the median, and by about 0.3 e at most, in perchlorates, where our DFT code's match a calculation with all the electrons."}, "notes": ["A Bader charge is not an oxidation state: in a salt it's usually smaller, and in an alloy it also counts how the atoms share the space.", "Our own script averages the atoms' charges, and gives any maximum of the density on a bond between two like atoms of a non-metal or metalloid to those atoms.", "The values leave out spin–orbit coupling.", "The remaining notes are on the crystal's structure and ground state.", "Where empty 5f levels set the gap, that in r²SCAN can be far narrower than a hybrid functional's, and we haven't tested it against measurement.", "With spin–orbit coupling a gap in r²SCAN is usually too narrow, so it needn't be nearer the real one than the gap without."], "structure": {"cell": {"a": 6.655, "b": 11.506, "c": 6.906, "beta": 107.85}, "sites": [["Cs", "2a", 0, 0, 0], ["Cs", "4g", 0, 0.3268, 0], ["K", "4h", 0, 0.1661, 0.5], ["Np", "2d", 0, 0.5, 0.5], ["O", "4i", 0.313, 0, 0.6868], ["O", "8j", 0.1843, 0.3754, 0.6756]], "relaxed_in": "r²SCAN", "starting_structure": "a calculated one from the Alexandria database"}, "values": {"mean_charges_e": {"Cs": 0.82, "K": 0.84, "Np": 2.86, "O": -1.17}, "mean_basin_volumes_Å3": {"Cs": 32.9, "K": 20.0, "Np": 13.4, "O": 16.6}}, "ground_state": {"method": "r²SCAN", "program": "our DFT code", "energy_above_hull_meV_per_atom": 7, "magnetic_order": "none"}, "run_times": {"this_property": ["Our DFT code, r²SCAN single point with Bader charges (12 atoms, 180 k-points): 45 s on 4 vCPUs (Intel Xeon)."]}}